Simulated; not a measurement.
{"formula": "Ca3USc2P6", "space_group": "C2/m", "property": "refractive index and optical absorption", "method": {"name": "r²SCAN by independent particles, moved to HSE06's gap, without excitons, local fields, phonons or spin–orbit coupling", "program": "dft", "known_error": "In our tests on 54 crystals with direct gaps over 1.2 eV, it missed the refractive index measured below the gap by 3% on average, while Abbe numbers were about a quarter too high, and absorption near the edge was often only half the measured."}, "notes": ["With an empty 5f shell, the real absorption can begin far under HSE06's gap. UO₃'s begins about 1 eV under it (Wei et al., Chem. Sci. 16, 6744, 2025), and uranyl salts absorb from 2.5 eV (Skrodzki et al., Sci. Rep. 8, 11629, 2018), though our HSE06 gives UO₂F₂ a gap of 5.0 eV. If p, d or f levels of uranium form a band edge, spin–orbit coupling mixes them, which can brighten a weak or forbidden transition, though not one that parity forbids. r²SCAN misplaces the f levels of uranium, so the transitions from or to them are unreliable.", "The onsets share the error of HSE06's gap. In our three tests on gaps that end in an empty f level, HSE06 without spin–orbit coupling lay 0 to 1.1 eV above the measured optical gap.", "Coordinates of k are in the reciprocal axes of the conventional cell.", "The remaining notes are on the crystal's structure and ground state.", "With spin–orbit coupling a gap in r²SCAN is usually too narrow, so it needn't be nearer the real one than the gap without."], "caution": "Some of these results are doubtful; see the notes after them.", "structure": {"cell": {"a": 6.801, "b": 11.773, "c": 6.976, "beta": 108.91}, "sites": [["Ca", "2a", 0, 0, 0], ["Ca", "4g", 0, 0.3317, 0], ["U", "2d", 0, 0.5, 0.5], ["Sc", "4h", 0, 0.1664, 0.5], ["P", "4i", 0.246, 0, 0.7204], ["P", "8j", 0.2378, 0.336, 0.7218]], "relaxed_in": "r²SCAN", "starting_structure": "a calculated one from the Alexandria database"}, "values": {"refractive_index_at_long_wavelengths": 3.47, "electronic_permittivity": 12.0, "refractive_index_at_589_nm": 4.32, "refractive_index_at_589_nm_by_polarisation": {"along b": 4.15, "nearly perpendicular to the ab plane": 4.2, "at 9° from a": 4.61}, "birefringence_at_long_wavelengths": 0.313, "birefringence_at_589_nm": 0.453, "abbe_number": null, "onset_of_direct_absorption_at_1_per_μm_eV": 1.53, "onset_above_band_gap_eV": 0.1, "onset_of_direct_absorption_at_10_per_μm_eV": 1.74, "direct_absorption_at_589_nm_per_μm": 31, "efficiency_of_an_ideal_solar_cell_0.5_μm_thick_by_direct_absorption_percent": 29.1}, "ground_state": {"method": "r²SCAN", "program": "dft", "energy_above_hull_meV_per_atom": 32, "magnetic_order": "none"}, "notes_on_the_results": {"notes": ["Every transition is moved up by 0.53 eV, which makes the least direct gap 1.51 eV, as in HSE06. The band gap in HSE06 is 1.43 eV, and without phonons nothing is absorbed between the two.", "The transition across r²SCAN's least direct gap, at a point near k = (0.43, 0.17, −0.32), is weak: its Kane energy 2|p|²/m is 0.05 eV, as a mean over polarisations. The first transition at that point whose mean Kane energy is 1 eV or more lies 0.90 eV higher.", "The polarisations' onsets lie close together: their spread, from where one reaches 1 per μm to where all do, is 0.04 eV.", "Up to 9 eV, the mean ε₂, smoothed by 0.1 eV, has peaks of 18 at 2.4 eV and 8.5 at 5.7 eV.", "Light of 589 nm lies above the direct gap, so the index there is the real part of a complex one, which we haven't tested and which can change fast with the wavelength. The mean index doesn't rise from 656 nm to 486, where it is 4.81 and 3.58, so it has no Abbe number.", "Sunlight (AM1.5G) offers 31.8 mA/cm² above the band gap of 1.43 eV, of which a film 500 nm thick on a mirror, with no reflection at its front, absorbs 28.1 by direct transitions. With only the radiative loss of a perfect absorber with that gap, a film's efficiency would be 29.1%.", "Spin–orbit coupling, which is left out, narrows the band gap by 0.32 eV, but hardly changes the least direct one. A solar cell's efficiency could be far from this one.", "The remaining notes are on the crystal's structure and ground state.", "At its size, the gap in r²SCAN is typically 20 to 40% too narrow, by our tests, and can be under half the real one."]}, "run_times": {"this_property": ["HSE06 single point with band energies (12 atoms, 63 k-points, bands at 10 k-points): 2.6 min on 16 vCPUs (AMD EPYC).", "r²SCAN single point with independent-particle optics (12 atoms, 135 k-points, 135 bands, k·p interpolation between the k-points): 1.7 min on 4 vCPUs (Intel Xeon).", "r²SCAN single point with independent-particle optics (12 atoms, 135 k-points, 1 k-point for the optics, 55 empty bands): 64 s on 4 vCPUs (Intel Xeon).", "Together these used 53 vCPU-minutes."]}}